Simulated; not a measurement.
{"formula": "YNiCuAl", "space_group": "R3m", "property": "Bader charges", "method": {"name": "r²SCAN, with Bader's analysis of the density", "program": "our DFT code", "known_error": "In our tests on over 100 crystals, our DFT code's and VASP's mean charges of an element differed by 0.01 e in the median, and by about 0.3 e at most, in perchlorates, where our DFT code's match a calculation with all the electrons."}, "notes": ["A Bader charge is not an oxidation state: in a salt it's usually smaller, and in an alloy it also counts how the atoms share the space.", "Our own script averages the atoms' charges, and gives any maximum of the density on a bond between two like atoms of a non-metal or metalloid to those atoms.", "Electrons between the atoms, as in an electride, count as an atom's unless the density has a maximum there."], "structure": {"cell": {"a": 4.182, "c": 13.626}, "sites": [["Y", "3a", 0, 0, 0], ["Ni", "3a", 0, 0, 0.2002], ["Cu", "3a", 0, 0, 0.7973], ["Al", "3a", 0, 0, 0.5085]], "relaxed_in": "r²SCAN", "starting_structure": "a calculated one from the Alexandria database"}, "values": {"mean_charges_e": {"Y": 1.67, "Ni": -1.76, "Cu": -1.26, "Al": 1.36}, "mean_basin_volumes_Å3": {"Y": 16.0, "Ni": 22.0, "Cu": 20.2, "Al": 10.5}}, "ground_state": {"method": "r²SCAN", "program": "our DFT code", "energy_above_hull_meV_per_atom": 30, "magnetic_order": "none"}, "run_times": {"this_property": ["Our DFT code, r²SCAN single point with Bader charges (4 atoms, 3,584 k-points): 41 s on 4 vCPUs (AMD EPYC)."]}}